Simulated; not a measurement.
{"defect": "a vacancy of O", "passivant": "H and F", "place": "0.3 Å into the amorphous HfO₂ from interface 1, the upper (001) face of Si under HfO₂", "stack": "HfO₂ on Si(001)", "series": ["the passivants of one O vacancy (at O105, a vacancy of O) in a stack of HfO₂ on Si(001), by the passivant"], "model": "The clean cell has 237 atoms and is 10.9 × 10.9 Å in the plane. It repeats 17 Å of Si and 14 Å of amorphous HfO₂, with no vacuum. The cell is a periodic stack of 17 Å of Si(001), at its own r²SCAN lattice in the plane, and 14 Å of amorphous HfO₂, of about 10.0 g/cm³. The channel's two faces have 24 Si–O and 4 Si–H bonds, and 2 Si–Si between their own atoms. The film has just enough oxygen to close every shell. The learned potentials NEP89 and PET-MAD melted the film and cooled it over about 160 ps, with restraints that kept the faces' chosen bonds, the layers and a small dipole, and kept it from crystallising. It was chosen from several such quenches for a clean gap and a weak field in the channel, in r²SCAN. r²SCAN made and undid 24 defects in it, to let it settle, and relaxed its atoms and its period. A real interface has many local structures, and this is only one model.", "method": "Plane-wave PAW DFT in our DFT code, with waves that fade out about a cutoff of 510 eV and end at 561, the one k-point (¼, ¼, ¼) and 0.01 eV of Gaussian smearing. The meta-GGA r²SCAN and the screened hybrid HSE06 each relaxed all the atoms, at a fixed lattice. The learned potential PET-MAD, which knows no charge, relaxed 52 starts of the bare defect and 58 with the passivant, and proposed their forms. Rough neutral single points, and then the relaxed states' orbitals, suggested which charges could be stable with the Fermi level between about -1.6 and 2.7 eV on HSE06's scale below. No charge past ±4 was tried, nor past ±2 in a cell that differs from the clean one only by an O atom or an added H. r²SCAN relaxed the likeliest forms, and any that were built by rule, with the charge +2, +1, 0, −1 or −2 when bare and +2, +1, 0, −1 or −2 with the passivant. In each charge that the bare defect or the passivated one held, it also relaxed any new form among the lowest two that another learned potential found from those forms and 32 or more distortions. For the bare and the passivated defect that search had two rounds, whose starts and forms are counted together, repeats included. The second had more and other distortions, and handed up to twice as many forms to r²SCAN. HSE06 relaxed the lowest of them, and further starts. Each charge's lowest state was then solved again with a free spin and a search for lower electronic states. A charge counts only if it stays at the defect, and its periodic images are removed by this study's own solution of Komsa and Pasquarello's model for layered dielectrics. The single points are only of the charges that HSE06 holds. So small a cell can't show a shallow level. A layer's band edges are calculated apart, in the same functional on a k-mesh, and lined up by the potential at its inner atoms. They are the bulk material's, and lack a thin layer's confinement, though a monolayer's are those of the lone sheet. A crystal's have r²SCAN's shift from spin–orbit coupling, which nothing else has, and a glass's lie in the tails of its bands. No energy has vibrations or temperature.", "known_errors": "Against 10 measured activation energies of H₂'s reaction with dangling bonds and of the H's loss, with zero-point terms, HSE06 was 0.35 eV off on average (16% of their size). That missed our marks, but beat predicting no change between like cases. The others' mean misses were: HISS 0.36 eV (17%), r²SCAN 0.39 eV (18%). At the Si and Ge of a channel, its barriers counted from H₂ in the gas were on average 0.33 eV too low (21%), and its energies to free an H atom 0.48 eV too high (18%). Some of the measured barriers count from H₂ dissolved in the oxide, which could move that first error by 0.1 eV (6%) either way. Those are all in Si, SiGe, SiC or SiO₂, and no other material's, passivant's or step's energy was checked. r²SCAN's anharmonic X–H stretches were on average 2.6% from 12 measured ones, some of them on free surfaces. That failed our check, as it did no better between like cases than predicting no change. Against 10 measured levels of dangling bonds at Si and SiC under SiO₂, HSE06 was 0.58 eV off on average (28% of the gap). That failed our check, as it did no better between like cases than predicting no change. On Si its +1/0 levels were on average 0.31 eV too low (28%), and its 0/−1 levels 0.13 eV too high (12%). On SiC those of a C adatom over a second-layer C, which may not be the measured centre, were 2.01 eV too high (62%). Against 46 measured levels of main-group defects in bulk crystals, placed in the middle of such stacks' channels, HSE06 gave a value for 43, and was 0.13 eV off on average (7% of the gap). That missed our marks, but beat predicting no change between like cases. Against 24 measured levels of transition metals placed likewise, HSE06 was 0.18 eV off on average (13% of the gap). That passed our check. Against 9 measured levels in insulators, which are less surely assigned, HSE06 gave a value for 7, and was 0.54 eV off on average (8% of the insulator's calculated gap), mostly too low. That missed our marks, but beat predicting no change between like cases. Against 36 measured valence offsets at insulators, HSE06 was 0.73 eV off on average (36% of their size), mostly too low. That missed our marks, but beat predicting no change between like cases. HSE06's isotropic hyperfine couplings were a median of 22% from 9 measured ones. That missed our marks, but beat predicting no change between like cases. This stack's HSE06 barrier for holes from Si into amorphous HfO₂, as a mean over its interfaces, is 0.20 eV (8%) under the median of 6 laboratories' measurements, which span 0.6 eV. This stack's HSE06 barrier for electrons from the valence edge of Si into amorphous HfO₂, as a mean over its interfaces, is 0.07 eV (2%) under one laboratory's measurement. A 4×4 k-mesh moved r²SCAN's formation energies of seven defects by up to 0.03 eV (about 1%) in a stack on Si that is 12 Å wide, and a Si vacancy's by 0.18 eV (about 5%) in one of 11 Å. The search for forms had one round unless the method says two, and it can miss a lower one, above all in a glass. After one round, a harder search put some charge over 0.1 eV lower in r²SCAN in 18 of 70 random defects, by 0.55 eV on average (19% of those formation energies) and up to 1.3. After two, a third round did so in 8 of 50 others, by 0.47 eV on average (23% of those formation energies) and up to 1.0. A state with fewer than two unpaired electrons had our DFT code's light search for lower electronic states, and its standard one lowered none of 180 such states. In 139 defects, VASP's r²SCAN levels on the same structures differed by 0.02 eV on average (0.8% of the first layer's HSE06 gap). In 73 cases drawn at random, a wider search from another seed found a passivated form over 0.1 eV lower in r²SCAN for 21, by up to 3.44 eV (74% of its binding energy). In 69 cases, VASP's r²SCAN binding energy on the same structures differed by 0.03 eV on average (0.5%).", "notes": ["Where a charge has rebonded, that goes into its binding and reaction energies too.", "At a level outside the gap of Si, one of the two charges would in time give its carrier to those bands. It stays at the defect here, since this thin cell's gap is wider or its own atoms hold it.", "Bare: In HSE06's charge 0 every held start rebonded, so that the defect left the site at which it was made, or spread into the glass. A level to a charge that stayed includes that rearrangement, which needn't be undone when the carrier returns.", "Bare: In r²SCAN charge 0 lies 0.18 eV lower, by its relaxation alone, once the defect has moved to a site nearby, which r²SCAN's values leave out and the other functionals' include. So its levels and U with that charge don't compare with theirs.", "Bare: In charge 0 the atoms ended in different forms in HSE06 and r²SCAN, so part of their difference is one of structure.", "Bare: No vacancy was annealed. An ionic glass can close up around an ionised one, so charge +2 may reach lower forms, which would raise its levels. In two bulk cells of amorphous IGZO, anneals gained 0.5 to 0.9 eV, though much of that may have been the glass's own ageing.", "Bare: The defect may have further levels in its own layer's wider gap, since a charge whose orbital lies in the bands of Si can't be kept on it here.", "With the passivant: The defect may have further levels in its own layer's wider gap, since a charge whose orbital lies in the bands of Si can't be kept on it here.", "Bare: In a separate study of the same states, a cell of twice the area moved HSE06's level +1/0 by +0.16 eV (14% of the gap). So the levels aren't converged to better than that."], "conventions": "Edges, levels and orbitals count from each functional's own valence edge of Si, where that layer comes nearest to the bare defect. A built-in field makes that edge vary with depth, which moves any energy that changes the charge. A binding energy is what it takes to remove the passivant, and a reaction energy is negative where passivation gives energy off. An energy at an edge or at mid-gap has the Fermi level there in Si, and each defect in its lowest held charge. Atoms keep their numbers in the clean stack, added ones follow those, and z runs across the layers. Each near atom is at its periodic image nearest the defect, so a bond may cross the cell's edge. An IAO charge is an atom's charge in our DFT code's intrinsic atomic orbitals.", "band_edges_eV": {"HSE06": {"Si": {"valence": 0.0, "conduction": 1.13}, "amorphous HfO₂": {"valence": -2.18, "conduction": 3.37}}, "HISS": {"Si": {"valence": 0.0, "conduction": 1.41}, "amorphous HfO₂": {"valence": -2.5, "conduction": 3.85}}, "TASK": {"Si": {"valence": 0.0, "conduction": 1.0}, "amorphous HfO₂": {"valence": -1.91, "conduction": 3.41}}, "r²SCAN": {"Si": {"valence": 0.0, "conduction": 0.76}, "amorphous HfO₂": {"valence": -1.67, "conduction": 2.77}}, "G₀W₀ from HSE06, in the bulk crystal, on HSE06's scale, with no like correction to the defect's levels": {"known_error": "G₀W₀'s edges aren't shown to be better than the hybrids'. It has no vertex terms or vibrations, its gap of Si is 1.41 eV, or 26% over the 1.12 measured at room temperature, and a start from r²SCAN made seven crystals' gaps 6 to 15% narrower.", "Si": {"valence": -0.55, "conduction": 0.86}}}, "binding_energy_eV": {"against a free H atom and a free F atom": {"with both in charge +2": {"HSE06": 9.41, "HISS": 9.67, "r²SCAN": 9.57}, "with both in charge +1": {"HSE06": 6.63, "HISS": 6.72, "r²SCAN": 7.02}, "with both in charge 0": {"HSE06": 7.08, "HISS": 7.29, "r²SCAN": 7.74}, "at the valence edge": {"HSE06": 8.99, "HISS": 9.57, "r²SCAN": 8.95}, "at mid-gap": {"HSE06": 7.86, "HISS": 8.16, "r²SCAN": 8.19}, "at the conduction edge": {"HSE06": 7.08, "HISS": 7.29, "r²SCAN": 7.74}}}, "reaction_energy_at_mid-gap_eV": {"exchanging atoms with H₂ molecules and F₂ molecules": {"HSE06": -4.82, "HISS": -5.25, "r²SCAN": -5.0}, "from HF": {"HSE06": -1.92, "HISS": -2.21, "r²SCAN": -2.18}}, "effect on the gap of Si": {"bare, it is neutral across the gap; with the passivant, it has a deep level in the gap": ["HSE06", "HISS", "TASK", "r²SCAN"]}, "lowest_held_charges_as_the_Fermi_level_rises_through_that_gap": {"bare": {"HSE06": ["0"], "HISS": ["0"], "TASK": ["0"], "r²SCAN": ["0"]}, "passivated": {"HSE06": ["+2", "0"], "HISS": ["+2", "0"], "TASK": ["+2", "0"], "r²SCAN": ["+2", "0"]}}, "charge_transition_levels_eV": {"bare": {"+2/+1, which are never the lowest together in HSE06": {"HSE06": 0.12, "HISS": 0.26, "TASK": -0.2, "r²SCAN": -0.17}, "+2/0": {"HSE06": -0.21, "HISS": -0.05, "TASK": -0.49, "r²SCAN": -0.31}}, "passivated": {"+2/+1, which are never the lowest together in HSE06": {"HISS": 3.22, "TASK": 2.87, "r²SCAN": 2.37}, "+2/0": {"HSE06": 0.96, "HISS": 1.14, "TASK": 0.7, "r²SCAN": 0.6}, "+1/0, which are never the lowest together in HSE06": {"HSE06": -0.98, "HISS": -0.94, "TASK": -1.46, "r²SCAN": -1.17}}}, "agreement_of_the_functionals": {"spread_of_the_binding_energy_at_mid-gap": "0.33 eV, or 4% of HSE06's binding energy", "all_give_the_reaction_with_the_elements_one_sign": true}, "bare_at_mid-gap_in_HSE06": [{"charge": "0", "net_spin_moment_mu_B": 0, "atoms": [{"atom": "Si98", "bonds_angstrom": {"O109": 1.679, "Si90": 2.353, "Si89": 2.359, "Si103": 2.395}, "bond_angles_degrees": [104.7, 105.0, 105.3, 110.4, 112.3, 117.9], "iao_charge": 0.48, "iao_charge_in_the_clean_stack": 1.03}, {"atom": "Si103", "bonds_angstrom": {"O114": 1.63, "Si93": 2.391, "Si98": 2.395, "Si92": 2.421}, "bond_angles_degrees": [98.1, 101.7, 106.1, 107.0, 117.3, 125.1], "iao_charge": 0.59, "iao_charge_in_the_clean_stack": 1.05}, {"atom": "Hf138", "bonds_angstrom": {"O144": 2.032, "O177": 2.081, "O114": 2.13, "O200": 2.203, "O226": 2.208, "O214": 2.248, "O109": 2.547, "O189": 2.594}, "iao_charge": 1.56, "iao_charge_in_the_clean_stack": 1.54}, {"atom": "O114", "bonds_angstrom": {"Si103": 1.63, "Hf138": 2.13}, "bond_angles_degrees": [136.5], "iao_charge": -0.89, "iao_charge_in_the_clean_stack": -0.88}, {"atom": "Hf154", "bonds_angstrom": {"O191": 1.977, "O173": 1.985, "O115": 2.003, "O192": 2.114, "O132": 2.185, "O112": 2.302}, "iao_charge": 1.55, "iao_charge_in_the_clean_stack": 1.58}, {"atom": "Hf163", "bonds_angstrom": {"O201": 1.965, "O199": 2.029, "O214": 2.109, "O177": 2.123, "O195": 2.188, "O191": 2.195}, "iao_charge": 1.58, "iao_charge_in_the_clean_stack": 1.58}], "distances_across_the_defect_angstrom": {"Si98–Si103": 2.39, "Si103–Hf138": 3.5, "Si98–Hf138": 3.64}, "new_bonds_angstrom": {"Si98–Si103": 2.39, "O114–Hf138": 2.13, "Hf179–O181": 2.61}, "broken_bonds_angstrom": {"O114–Hf154": 3.98, "O114–Hf163": 3.19}, "largest_move_of_a_host_atom_angstrom": {"within 5 Å": 1.47, "beyond": 0.36}, "included_correction_for_periodic_images_eV": 0.0}], "passivated_in_HSE06": [{"charge": "+2", "net_spin_moment_mu_B": 0, "atoms": [{"atom": "H238", "bonds_angstrom": {"O177": 0.961}, "iao_charge": 0.38}, {"atom": "F239", "bonds_angstrom": {"Si98": 1.638}, "iao_charge": -0.55}, {"atom": "Si98", "bonds_angstrom": {"O109": 1.632, "F239": 1.638, "Si90": 2.338, "Si89": 2.369}, "bond_angles_degrees": [98.8, 105.8, 107.1, 111.5, 111.8, 120.0], "iao_charge": 1.07, "iao_charge_in_the_clean_stack": 1.03}, {"atom": "Si103", "bonds_angstrom": {"O114": 1.65, "O115": 1.769, "Si93": 2.442, "Si92": 2.446}, "bond_angles_degrees": [87.9, 102.2, 103.6, 118.1, 120.5, 123.2], "iao_charge": 0.96, "iao_charge_in_the_clean_stack": 1.05}, {"atom": "Hf138", "bonds_angstrom": {"O200": 1.986, "O144": 2.014, "O177": 2.121, "O214": 2.192, "O226": 2.201, "O189": 2.251, "O109": 2.816}, "iao_charge": 1.56, "iao_charge_in_the_clean_stack": 1.54}, {"atom": "Hf166", "bonds_angstrom": {"O139": 2.05, "O219": 2.05, "O132": 2.068, "O226": 2.097, "O229": 2.124, "O178": 2.149}, "iao_charge": 1.54, "iao_charge_in_the_clean_stack": 1.59}, {"atom": "O177", "bonds_angstrom": {"H238": 0.961, "Hf138": 2.121, "Hf163": 2.179}, "bond_angles_degrees": [109.1, 125.2, 125.6], "iao_charge": -0.75, "iao_charge_in_the_clean_stack": -0.79}], "distances_across_the_defect_angstrom": {"Si98–Hf138": 3.74, "Si98–Si103": 4.38, "Si103–Hf138": 4.86}, "new_bonds_angstrom": {"Si98–F239": 1.64, "Si103–O115": 1.77, "O177–H238": 0.96}, "broken_bonds_angstrom": {"Hf166–O177": 3.17}, "largest_move_of_a_host_atom_angstrom": {"within 5 Å": 1.09, "beyond": 0.23}, "included_correction_for_periodic_images_eV": 0.01, "near_atoms_angstrom": {"Si98": [-0.35, -0.38, -0.47], "F239": [0.75, 0.7, 0.09], "O109": [-0.83, -1.01, 0.96], "Si89": [-1.86, 0.87, -1.79], "Si90": [0.82, -1.94, -1.75], "Hf138": [0.79, -0.13, 3.08], "O144": [-0.67, 1.25, 3.24], "Hf141": [-2.19, -1.84, 2.18], "O177": [2.76, 0.07, 2.33], "H238": [3.19, -0.54, 1.73], "O226": [1.38, -2.22, 2.75], "Si103": [2.7, 2.76, -0.32], "O114": [2.58, 2.7, 1.32], "Si93": [3.55, 0.92, -1.68], "Si92": [0.84, 3.59, -1.68], "O189": [-1.02, -1.29, 3.76], "O214": [1.66, 1.74, 3.82], "Si82": [-0.6, -3.26, -3.13], "O108": [-3.48, -2.85, 0.73], "Si81": [-3.28, -0.49, -3.15], "O164": [-1.5, -3.82, 2.27], "O200": [1.0, -0.46, 5.03], "Si97": [-3.73, -3.55, -0.75], "Hf163": [3.69, 1.83, 3.23], "Si91": [-2.01, -4.69, -1.87], "Si94": [-4.78, -1.91, -2.01], "Hf166": [3.18, -2.77, 3.67], "O115": [3.73, 4.19, -0.12], "O139": [4.89, -2.37, 2.6], "O132": [2.25, -4.6, 3.42], "O219": [4.07, -1.38, 4.88], "O229": [2.06, -2.96, 5.46], "O178": [4.42, -4.27, 4.6]}}, {"charge": "+1", "net_spin_moment_mu_B": 1, "atoms": [{"atom": "H238", "bonds_angstrom": {"Si93": 1.581}, "iao_charge": -0.12}, {"atom": "F239", "bonds_angstrom": {"Si98": 1.683, "Hf141": 2.354}, "bond_angles_degrees": [103.0], "iao_charge": -0.51}, {"atom": "Si98", "bonds_angstrom": {"O109": 1.636, "F239": 1.683, "Si90": 2.353, "Si89": 2.375}, "bond_angles_degrees": [91.1, 97.0, 98.0, 112.1, 121.8, 123.6], "iao_charge": 1.0, "iao_charge_in_the_clean_stack": 1.03}, {"atom": "Si103", "bonds_angstrom": {"O114": 1.633, "O115": 1.738, "Si92": 2.471}, "bond_angles_degrees": [91.1, 104.9, 121.2], "iao_charge": 0.95, "iao_charge_in_the_clean_stack": 1.05}, {"atom": "Hf138", "bonds_angstrom": {"O144": 2.035, "O200": 2.053, "O177": 2.063, "O226": 2.191, "O109": 2.227, "O214": 2.251, "O189": 2.314}, "iao_charge": 1.53, "iao_charge_in_the_clean_stack": 1.54}], "distances_across_the_defect_angstrom": {"Si98–Hf138": 3.76, "Si103–Hf138": 4.78, "Si98–Si103": 4.82}, "new_bonds_angstrom": {"Si93–H238": 1.58, "Si98–F239": 1.68, "Si103–O115": 1.74, "Hf141–F239": 2.35}, "largest_move_of_a_host_atom_angstrom": {"within 5 Å": 1.16, "beyond": 0.18}, "hirshfeld_spins": {"Si103": 0.2, "Si88": 0.14, "Si93": 0.1, "H238": 0.09}, "hyperfine_couplings_MHz": [{"atom": "Si103", "isotope": "Si-29", "isotropic": -347.3, "principal_values": [-401.0, -321.3, -319.5]}, {"atom": "H238", "isotope": "H-1", "isotropic": 229.3, "principal_values": [227.1, 229.7, 231.2]}, {"atom": "Si88", "isotope": "Si-29", "isotropic": -174.1, "principal_values": [-213.4, -156.0, -152.9]}, {"atom": "Si85", "isotope": "Si-29", "isotropic": -99.3, "principal_values": [-122.4, -88.1, -87.6]}], "localised_orbitals": [{"eV": 0.54, "spin": "down", "filling": 0.0, "share_on_the_near_atoms": 0.56, "largest_shares": {"Si103": 0.16, "Si88": 0.13, "H238": 0.11, "Si93": 0.08}}], "included_correction_for_periodic_images_eV": 0.03}, {"charge": "0", "net_spin_moment_mu_B": 0, "atoms": [{"atom": "H238", "bonds_angstrom": {"Si103": 1.524}, "iao_charge": -0.18}, {"atom": "F239", "bonds_angstrom": {"Si98": 1.684, "Hf141": 2.42}, "bond_angles_degrees": [99.9], "iao_charge": -0.52}, {"atom": "Si98", "bonds_angstrom": {"O109": 1.646, "F239": 1.684, "Si90": 2.353, "Si89": 2.381}, "bond_angles_degrees": [89.9, 95.3, 96.6, 111.7, 121.3, 125.7], "iao_charge": 0.99, "iao_charge_in_the_clean_stack": 1.03}, {"atom": "Si103", "bonds_angstrom": {"H238": 1.524, "O114": 1.649, "Si93": 2.382, "Si92": 2.413}, "bond_angles_degrees": [98.3, 98.6, 105.3, 105.4, 121.3, 122.5], "iao_charge": 0.71, "iao_charge_in_the_clean_stack": 1.05}, {"atom": "Hf138", "bonds_angstrom": {"O144": 2.045, "O200": 2.051, "O177": 2.054, "O226": 2.176, "O214": 2.247, "O109": 2.247, "O189": 2.324}, "iao_charge": 1.52, "iao_charge_in_the_clean_stack": 1.54}], "distances_across_the_defect_angstrom": {"Si98–Hf138": 3.74, "Si98–Si103": 3.79, "Si103–Hf138": 4.07}, "new_bonds_angstrom": {"Si98–F239": 1.68, "Si103–H238": 1.52, "Hf141–F239": 2.42}, "largest_move_of_a_host_atom_angstrom": {"within 5 Å": 0.52, "beyond": 0.06}, "included_correction_for_periodic_images_eV": 0.0}], "hydrogen's_vibrations_in_r²SCAN": {"charge": "+2", "stretches_with_only_that_bond's_atoms_moving_per_cm": [{"bond": "O177–H238", "length_angstrom": 0.965, "with_H": {"harmonic": 3737, "anharmonic_fundamental": 3547}, "with_D": {"harmonic": 2721, "anharmonic_fundamental": 2619}}]}, "higher_forms_with_the_passivant": {"charge +2": {"r²SCAN": [{"eV_higher": 0.54, "net_spin_moment_mu_B": 0, "new_bonds_angstrom": {"Si98–F239": 1.78, "Si103–F239": 1.94, "O177–H238": 0.96}, "broken_bonds_angstrom": {"Hf166–O177": 3.23}}, {"eV_higher": 1.06, "net_spin_moment_mu_B": 0, "new_bonds_angstrom": {"Si98–F239": 1.69, "Si103–O115": 1.77, "Hf138–F239": 2.57, "O226–H238": 0.97}, "broken_bonds_angstrom": {"O109–Hf138": 3.46}}, {"eV_higher": 1.43, "net_spin_moment_mu_B": 0, "new_bonds_angstrom": {"Si98–F239": 1.7, "Si103–O115": 1.76, "O109–H238": 0.98, "Hf141–F239": 2.18, "O178–Hf236": 2.26}, "broken_bonds_angstrom": {"O109–Hf141": 3.6, "Hf135–O178": 2.97, "Hf166–O178": 2.95}}, {"eV_higher": 1.91, "net_spin_moment_mu_B": 0, "new_bonds_angstrom": {"Si98–F239": 1.84, "Si103–F239": 1.81, "O114–H238": 0.99}, "broken_bonds_angstrom": {"O109–Hf138": 3.09, "O114–Hf163": 3.26, "Hf166–O177": 3.26}}, {"eV_higher": 2.05, "net_spin_moment_mu_B": 0, "new_bonds_angstrom": {"Si93–H238": 1.66, "Si98–F239": 1.68, "Si103–O115": 1.69, "Si103–H238": 1.6, "Hf141–F239": 2.33, "O178–Hf236": 2.23}, "broken_bonds_angstrom": {"Si93–Si103": 3.19, "Hf135–O178": 3.01, "Hf166–O178": 2.98}}]}, "charge 0": {"HSE06": [{"eV_higher": 0.17, "net_spin_moment_mu_B": 0, "new_bonds_angstrom": {"Si98–H238": 1.54, "Si98–F239": 2.01, "Si103–O115": 1.77, "Hf141–F239": 2.15}}], "r²SCAN": [{"eV_higher": 0.18, "net_spin_moment_mu_B": 0, "new_bonds_angstrom": {"Si98–H238": 1.54, "Si98–F239": 2.03, "Si103–O115": 1.77, "Hf141–F239": 2.15}}, {"eV_higher": 0.25, "net_spin_moment_mu_B": 0, "new_bonds_angstrom": {"Si98–H238": 1.49, "Si103–F239": 1.7, "Hf138–F239": 2.28}}, {"eV_higher": 0.4, "net_spin_moment_mu_B": 0, "new_bonds_angstrom": {"Si98–F239": 1.71, "Si103–H238": 1.48, "Hf138–F239": 2.2}, "broken_bonds_angstrom": {"O109–Hf138": 3.96}}, {"eV_higher": 1.37, "net_spin_moment_mu_B": 0, "new_bonds_angstrom": {"Si103–F239": 1.65, "O128–Hf217": 2.66, "Hf138–F239": 2.69, "O214–H238": 1.01}, "broken_bonds_angstrom": {"Hf136–O214": 3.13}}]}}, "charges_tried_and_not_held_with_the_passivant": {"r²SCAN": {"−1": "an electron lay in the stack's own empty states, wholly or in part", "−2": "an electron lay in the stack's own empty states, wholly or in part"}}, "run_times": ["r²SCAN relaxation in our DFT code, 20 runs (236 to 237 atoms): 120 to 673 s each on 16 vCPUs (AMD EPYC, AMD EPYC 9755, Intel Xeon, Intel Xeon 6975P-C).", "search of the defect's forms with the learned potential PET-MAD, 4 runs (236 to 238 atoms): 323 to 538 s each on 16 vCPUs (AMD EPYC, Intel Xeon).", "r²SCAN single point with a search for lower states in our DFT code, 4 runs (236 to 237 atoms): 243 to 941 s each on 16 vCPUs (AMD EPYC, Intel Xeon).", "r²SCAN rough single points on the proposed forms in our DFT code, 9 runs (236 to 238 atoms): 31 to 385 s each on 16 vCPUs (AMD EPYC, AMD EPYC 9755, Intel Xeon, Intel Xeon 6975P-C, Intel Xeon Platinum 8259CL).", "relaxations with a learned potential, and not DFT, 11 runs (236 to 238 atoms): 8 to 18 s each on one shared H100.", "HSE06 relaxation in our DFT code, 3 runs (236 to 237 atoms): 712 to 3,114 s each on 16 vCPUs (AMD EPYC, AMD EPYC 9755, Intel Xeon).", "HSE06 single point with a search for lower states in our DFT code, 4 runs (236 to 237 atoms): 1,194 to 4,140 s each on 32 vCPUs (AMD EPYC, AMD EPYC 9755).", "HSE06 relaxation in our DFT code (236 atoms): 1,188 s on 32 vCPUs (AMD EPYC 9755).", "HISS single point with a search for lower states in our DFT code, 6 runs (236 to 238 atoms): 79 to 110 s each on one H100.", "HISS single point with a search for lower states in our DFT code (237 atoms): 1,365 s on 32 vCPUs (AMD EPYC).", "TASK single point with a search for lower states in our DFT code, 6 runs (236 to 238 atoms): 17 to 27 s each on one H100.", "TASK single point with a search for lower states in our DFT code (237 atoms): 240 s on 16 vCPUs (AMD EPYC).", "r²SCAN relaxation in our DFT code, 26 runs (237 to 238 atoms): 13 to 34 s each on one H100.", "r²SCAN single point with a search for lower states in our DFT code, 3 runs (238 atoms): 18 to 27 s each on one H100.", "HSE06 relaxation in our DFT code, 4 runs (238 atoms): 20 to 40 s each on one H100.", "HSE06 single point with a search for lower states in our DFT code, 3 runs (238 atoms): 62 to 69 s each on one H100.", "r²SCAN displacements of hydrogen in our DFT code (238 atoms): 468 s on 16 vCPUs (Intel Xeon 6975P-C)."]}